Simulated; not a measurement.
{"formula": "LiScGeO4", "space_group": "Pnma", "property": "Seebeck coefficient against doping and temperature", "of": {"carriers": "electrons"}, "method": {"name": "Boltzmann equation at a constant relaxation time, on HSE06's bands with spin–orbit coupling, as our own script fitted them to its levels and r²SCAN's", "program": "The DFT code and BoltzTraP2 26.3.1", "known_error": "In our only tests with gaps over 1 eV in r²SCAN, on three oxides and TiCoSb, whose gaps reach 2.2 eV, it fell short of all 14 measured coefficients, typically by a third. Our checks add no k-points between the lines that a note describes, so a value can occasionally be off by several times what they show, above all where many bands cross near an edge, as in a supercell."}, "notes": ["Each mass is that of one parabolic band with as many electrons and the same conductivity or Seebeck coefficient.", "The values without an axis are for grains of all orientations side by side.", "While one sign of carrier conducts, the coefficient depends on how the relaxation time changes with energy, and not on its length. The second set of values has scattering in proportion to the density of states, which in doped crystals missed measurements by more, nearly always falling short, and sometimes had the wrong sign.", "The highest power factor is sought among the dopings of 10¹⁷ to 10²¹ per cm³ that give the coefficient the carriers' own sign, and leave the Fermi level within 0.5 eV of the gap.", "Doping only moves the Fermi level in the static crystal's bands, which is crude at 10²¹ per cm³. Phonon drag and polarons are left out, and whether the crystal can be so doped or so heated isn't calculated.", "The remaining notes are on the crystal's structure and ground state.", "The gap in r²SCAN is typically 20 to 30% too narrow, by our tests."], "values": {"net_doping_per_cm3": [1e+18, 1e+19, 1e+20, 1e+21], "seebeck_coefficient_microvolt_per_K": {"300 K": [-420, -228, -77, -18], "600 K": [-512, -316, -139, -41], "900 K": [-568, -371, -186, -64]}, "seebeck_coefficient_with_scattering_by_density_of_states_microvolt_per_K": {"300 K": [-374, -185, -46, 15], "600 K": [-459, -264, -92, 18], "900 K": [-510, -313, -129, 11]}, "seebeck_coefficient_by_axis_microvolt_per_K": {"a": {"300 K": [-420, -228, -76, -11], "600 K": [-511, -315, -138, -28], "900 K": [-565, -368, -182, -43]}, "b": {"300 K": [-422, -230, -79, -29], "600 K": [-515, -319, -143, -63], "900 K": [-577, -380, -197, -94]}, "c": {"300 K": [-419, -227, -76, -7], "600 K": [-509, -312, -134, -18], "900 K": [-560, -363, -175, -32]}}, "conductivity_over_relaxation_time_1e18_per_ohm_m_s": {"300 K": [0.048, 0.48, 4.4, 30], "600 K": [0.045, 0.45, 4.2, 28], "900 K": [0.042, 0.42, 3.9, 25]}, "conductivity_over_relaxation_time_by_axis_1e18_per_ohm_m_s": {"a": {"300 K": [0.053, 0.52, 4.8, 31], "600 K": [0.049, 0.49, 4.6, 29], "900 K": [0.045, 0.45, 4.2, 25]}, "b": {"300 K": [0.049, 0.49, 4.6, 38], "600 K": [0.047, 0.47, 4.5, 37], "900 K": [0.045, 0.44, 4.3, 35]}, "c": {"300 K": [0.043, 0.42, 3.9, 21], "600 K": [0.04, 0.39, 3.7, 19], "900 K": [0.036, 0.35, 3.3, 17]}}, "fermi_level_above_the_conduction_band_bottom_eV": {"300 K": [-0.06, 0.01, 0.13, 0.5], "600 K": [-0.18, -0.06, 0.11, 0.47], "900 K": [-0.32, -0.14, 0.07, 0.44]}, "conductivity_mass_in_electron_masses": {"300 K": [0.58, 0.59, 0.63, 0.94], "600 K": [0.62, 0.63, 0.67, 1.0], "900 K": [0.67, 0.68, 0.72, 1.1]}, "seebeck_mass_in_electron_masses": {"300 K": [0.57, 0.57, 0.58, 0.59], "600 K": [0.58, 0.58, 0.59, 0.68], "900 K": [0.59, 0.6, 0.61, 0.72]}, "highest_power_factor_over_relaxation_time_1e10_W_per_m_K2_s": {"300 K": 3.0, "600 K": 8.1, "900 K": 14}, "doping_at_that_power_factor_per_cm3": {"300 K": 4e+19, "600 K": 1e+20, "900 K": 2e+20}, "seebeck_coefficient_at_that_power_factor_microvolt_per_K": {"300 K": -135, "600 K": -136, "900 K": -139}, "gap_of_these_bands_eV": 5.96}, "structure": {"cell": {"a": 10.653, "b": 5.992, "c": 4.963}, "sites": [["Li", "4a", 0, 0, 0], ["Sc", "4c", 0.2285, 0.25, 0.4966], ["Ge", "4c", 0.4105, 0.25, 0.052], ["O", "4c", 0.0585, 0.25, 0.2982], ["O", "4c", 0.4037, 0.25, 0.7047], ["O", "8d", 0.1723, 0.5296, 0.7155]], "relaxed_in": "r²SCAN", "starting_structure": "a calculated one from the Materials Project"}, "ground_state": {"method": "r²SCAN", "program": "dft", "energy_above_hull_meV_per_atom": 5, "magnetic_order": "none"}, "notes_on_the_results": {"notes": ["The bands are r²SCAN's, corrected by a fit to HSE06's own levels at 38 k-points. Near the edges the fit misses a point that is left out of it by about 3 meV, on average.", "The bands have a gap of 5.96 eV, against a gap of 4.79 eV in r²SCAN with spin–orbit coupling.", "Within 0.3 eV of their bottom, the conduction bands have minima at Γ (one valley).", "The sums count the calculated bands' states within 1.2 eV of the band edges, with BoltzTraP2's limit on the Fermi function's argument (fd._FD_XMAX) set to 60. For the second set, our script finds the mean squared velocity at each energy in bins of 0.005 meV, on up to eight randomly shifted k-meshes.", "BoltzTraP2 interpolated the bands from 513 k-points that symmetry leaves distinct, and misses further points near the edges by about 1 meV. The crystal's lattice planes lie up to 10.7 Å apart, so each k-point near a band edge was put on a line of 16 across the zone, at right angles to those planes. As a check, the sums were repeated with lines of half as many, and with a Fourier series that is smoother from one line to the next, each time with other random shifts. That changes the given tables of Seebeck coefficients and conductivities by 3% or less, with a coefficient's size taken as at least 86 μV/K and at most 500."]}, "run_times": {"this_property": ["r²SCAN+SOC single point with band energies, 7 runs (28 atoms, 36 k-points): from 25 s (bands at 33 k-points) to 47 s (bands at 45 k-points) on 16 vCPUs, summing to 4.5 min.", "Gaussian-process model of a hybrid's correction to the bands, 3 runs: 2 to 3 s each on 4 vCPUs (AMD EPYC), summing to 7 s.", "HSE06+SOC single point with band energies, 5 runs (28 atoms, 18 k-points, bands at 6 k-points, light settings): 1.7 to 2.2 min each on 32 vCPUs (Intel Xeon), summing to 10 min.", "r²SCAN+SOC single point with band energies, 6 runs (28 atoms, 36 k-points): from 68 s (bands at 64 k-points) to 3.2 min (bands at 63 k-points) on 16 vCPUs (Intel Xeon), summing to 14 min.", "BoltzTraP2, band interpolation and Boltzmann transport, 3 runs (28 atoms, 22 bands): from 16 s (279 irreducible k-points) to 24 s (513 irreducible k-points) on 4 vCPUs (AMD EPYC), summing to 61 s.", "BoltzTraP2, band interpolation and search for valleys (28 atoms, 22 bands, 136 irreducible k-points): 2 s on 4 vCPUs (AMD EPYC).", "Together these used 10 vCPU-hours."]}}